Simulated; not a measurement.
{"property": "how strain changes a point defect's energies", "host": "θ-phase CuAl2", "formula": "CuAl2", "defect": "Si on a site of Al", "symbol": "Si_Al", "method": "Plane-wave PAW DFT in our DFT code, in a supercell of 96 sites with 6×6×6 k-points, Methfessel–Paxton smearing of 0.2 eV and the defect's own symmetry, at 0 K and without vibrations, dispersion or spin–orbit coupling. It started on that site and was rattled and relaxed, and no other site was searched. PBEsol relaxed the atoms to 0.005 eV/Å without strain, and to 0.01 at each strain of the series. r²SCAN and RPBE each moved the atoms again, without strain. Each method has its own lattice and elastic constants, and its cutoff's middle is 390 eV in PBEsol, 450 eV in r²SCAN and 390 eV in RPBE. Each relaxed cell was searched for lower electronic states of that symmetry. A strained one starts from the unstrained structure and magnetic order, so another form may come lower under strain. Dipoles come from the stress less the perfect supercell's, averaged over the defect's own symmetry.", "known_error": "On about 4×4×4 k-points the main method (PBEsol, or RPBE in Fe, Co and Ni) missed 63 measured volumes of solutes and vacancies in elemental metals by just over 25% of their mean size on average, with every clear sign right, which narrowly fails a mark that was set beforehand. It was worst in iron and for both vacancies that were checked, whose contractions came out about twice the measured ones. No compound was checked. The series' departures from straight lines depend on the k-mesh, and are unsure.", "definitions": "Strain and stress are positive in tension. The conventional cell's a lies along x and its b in the plane of x and y, and tensors are listed as xx, yy, zz, yz, xz and xy. The elastic dipole is minus the formation energy's slope in the strain, with the atoms' chemical potentials fixed. The relaxation volume is that energy's slope in the pressure, where 1 Å³ is 6.24 meV/GPa. It's the crystal's change of volume at a fixed number of sites. An atom's listed neighbours are only its nearest, and may leave out bonds that are over about a tenth longer. Under biaxial strain the crystal is a film on the named plane with a free face, and under uniaxial stress a bar along the named direction with free sides, both by linear elasticity.", "notes": ["In this host the slopes under biaxial strain or uniaxial stress may depend on the k-mesh. In three of eight repeats on a finer k-mesh in non-cubic metals, a single defect's slope under biaxial strain or uniaxial stress moved by 12 to 17%, while its volume held."], "host_crystal": {"space_group": "I4/mcm", "a_b_c_Å": {"PBEsol": [5.999, 5.999, 4.818], "r²SCAN": [6.001, 6.001, 4.8], "RPBE": [6.107, 6.107, 4.913]}, "volume_per_atom_Å3": {"PBEsol": 14.45, "r²SCAN": 14.4, "RPBE": 15.27}, "bulk_modulus_GPa": {"PBEsol": 109, "r²SCAN": 114, "RPBE": 94}, "elastic_constants_in_PBEsol_GPa": {"C11": 186, "C12": 78, "C13": 65, "C33": 194, "C44": 33, "C66": 54}}, "structure_in_PBEsol": {"point_group_within_0.04_Å": "mm2", "in_words": "One Si has 4 Cu at 2.52 Å and 1 Al at 2.58 Å, and lies on a site of Al, which in the perfect crystal has 5 neighbours at a mean 2.59 Å.", "nearest_atoms_Å": ["Si 0.00 0.00 0.00", "Cu -0.95 2.00 1.20", "Cu -0.95 2.00 -1.20", "Cu 2.00 -0.95 -1.20", "Cu 2.00 -0.95 1.20", "Al -1.82 -1.82 0.00"]}, "Bader_charges_and_volumes_in_PBEsol": "Si -0.56 e and 18.6 Å³; the perfect host's Al +0.90 e and 11.9 Å³; the perfect host's Cu -1.81 e and 19.5 Å³", "elastic_dipole_eV": {"PBEsol": [-2.3, -2.3, 0.2, 0.0, 0.0, 0.4], "r²SCAN": [-2.2, -2.2, 0.8, 0.0, 0.0, 0.4], "RPBE": [-2.1, -2.1, 0.1, 0.0, 0.0, 0.4]}, "relaxation_volume_Å3": {"PBEsol": -2.1, "r²SCAN": -1.7, "RPBE": -2.3}, "slopes_of_the_formation_energy": {"meV_per_%_of_biaxial_strain": {"(0 0 1)": {"PBEsol": 47, "r²SCAN": 50, "RPBE": 43}}, "meV_per_%_of_strain_under_uniaxial_stress": {"[1 0 0]": {"PBEsol": 15, "r²SCAN": 16, "RPBE": 14}}}, "agreement_of_the_methods": "Each of the defect's volumes and slopes has 3 methods. Of the 3 that aren't close to zero, they agree on every sign, and their range is a median 14% of the largest size. With PBEsol in VASP at 600 eV, on the same lattice, elastic constants and k-points, the relaxation volume of the defect is -1.8 Å³ against -2.1, which differs by 3% of the host's volume per atom. Its dipole's components change by up to 0.4 eV and its principal values by 0.4, of at most 2.7.", "series_in_PBEsol": {"hydrostatic_pressure": {"volume_change_%": [-1.5, 0.0, 1.5], "pressure_GPa": [1.69, 0.0, -1.58], "defect": {"change_in_formation_energy_meV": [-22, 0, 21], "mean_distance_from_Si_to_its_4_nearest_Cu_Å": [2.507, 2.519, 2.531]}}, "biaxial_strain_on_(0 0 1)": {"strain_%": [-2.0, -1.0, 0.0, 1.0, 2.0], "stress_GPa": [-4.53, -2.26, 0.0, 2.13, 4.16], "volume_change_per_unit_strain": 1.33, "defect": {"change_in_formation_energy_meV": [-77, -43, 0, 49, 96], "mean_distance_from_Si_to_its_4_nearest_Cu_Å": [2.484, 2.501, 2.519, 2.536, 2.553]}}, "uniaxial_stress_along_[1 0 0]": {"strain_%": [-1.0, 0.0, 1.0], "stress_GPa": [-1.43, 0.0, 1.45], "volume_change_per_unit_strain": 0.44, "defect": {"change_in_formation_energy_meV": [-14, 0, 17], "mean_distance_from_Si_to_its_4_nearest_Cu_Å": [2.513, 2.519, 2.524]}}}, "run_times": ["PBEsol relaxation, in our DFT code (96 atoms): 16 s on 32 vCPUs (AMD EPYC).", "PBEsol relaxation and search for lower states of the perfect supercell, in our DFT code (96 atoms): 37 s on 32 vCPUs (AMD EPYC).", "PBEsol relaxation and search for lower states, in our DFT code (96 atoms): 146 s on 32 vCPUs (AMD EPYC).", "PBEsol relaxations and searches for lower states under strain of the perfect supercell, in our DFT code, 3 runs (96 atoms): 70 to 139 s each on 32 vCPUs (AMD EPYC).", "PBEsol relaxations and searches for lower states under strain, in our DFT code, 3 runs (96 atoms): 322 to 630 s each on 32 vCPUs (AMD EPYC).", "r²SCAN relaxation and search for lower states of the perfect supercell, in our DFT code (96 atoms): 51 s on 32 vCPUs (AMD EPYC).", "r²SCAN relaxation and search for lower states, in our DFT code (96 atoms): 272 s on 32 vCPUs (AMD EPYC).", "RPBE relaxation and search for lower states of the perfect supercell, in our DFT code (96 atoms): 33 s on 32 vCPUs (AMD EPYC).", "RPBE relaxation and search for lower states, in our DFT code (96 atoms): 189 s on 32 vCPUs (AMD EPYC)."]}